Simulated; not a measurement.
{"formula": "Ge2V2O7", "space_group": "C2/c", "property": "dielectric response", "method": {"name": "r²SCAN+U (U = 1 eV on V) finite displacements for the vibrations and the Born charges, by forces and Berry phases, and HSE06 perturbation theory for the electronic permittivity, at 0 K, in its magnetic order", "program": "dft", "known_error": "In our tests of this method on magnetic insulators in which HSE06 gave a value, most of them with a U, the electronic permittivity was typically 5% from the measured one (12 crystals, whose mean errors reached 10%), and the static one typically 7% (15, many measured at room temperature, whose mean errors reached 21%)."}, "notes": ["Perturbation theory here doesn't take r²SCAN with spin, so the electronic permittivity is HSE06's, on the same structure.", "The indices and the reflectance, at normal incidence, hold well below the gap and above the vibrations, and the polarisability is by Clausius and Mossotti's relation. A single permittivity is a mean over directions, and the single index and the reflectance follow from the mean electronic permittivity. The principal indices are listed lowest first, and the birefringence is their spread.", "Tensors have x along a and y in the plane of a and b, and a Born tensor is that of the atom at its site's listed position, with a row for each direction of the field. An element's sites are numbered in the structure's order.", "The listed frequencies are harmonic, at Γ and transverse, with each degenerate set given once. Stability away from Γ wasn't calculated.", "The remaining notes are on the crystal's structure and ground state.", "In our tests on oxides, the gap in r²SCAN with a U missed measured ones by 0.5 eV on average, and was about as often too wide as too narrow.", "r²SCAN+U can choose the wrong magnetic order, or give one to a crystal that really has none."], "values": {"static_permittivity": 8.04, "electronic_permittivity": 3.49, "ionic_permittivity": 4.54, "refractive_index": 1.87, "principal_refractive_indices": [1.809, 1.887, 1.909], "birefringence": 0.1, "reflectance_below_the_gap": 0.092, "electronic_polarisability_Å3_per_formula_unit": 15.2, "static_permittivity_tensor": [[7.37, 0, 0.6], [0, 8.28, 0], [0.6, 0, 8.47]], "electronic_permittivity_tensor": [[3.4, 0, 0.14], [0, 3.65, 0], [0.14, 0, 3.43]], "born_charges_e": [{"site": "Ge", "mean": 3.76, "tensor": [[3.66, 0.64, -0.02], [0.35, 3.68, -0.02], [0.05, 0.13, 3.94]]}, {"site": "V", "mean": 3.23, "tensor": [[3.14, -0.25, 0.41], [0.14, 3.61, 0.17], [0.44, 0.37, 2.92]]}, {"site": "O1", "mean": -1.84, "tensor": [[-2.91, 0, 0.47], [0, -1.27, 0], [0.39, 0, -1.35]]}, {"site": "O2", "mean": -2.06, "tensor": [[-1.43, 0.47, -0.6], [0.36, -2.06, -0.35], [-0.48, -0.38, -2.68]]}, {"site": "O3", "mean": -2.02, "tensor": [[-1.64, 0.77, -0.51], [0.76, -2.62, 0.86], [-0.55, 0.96, -1.8]]}, {"site": "O4", "mean": -1.99, "tensor": [[-2.28, -0.23, 0.49], [-0.22, -1.97, 0.85], [0.34, 0.79, -1.71]]}], "infrared_active_frequencies_cm-1": [79, 107, 131, 136, 176, 197, 215, 223, 231, 265, 283, 283, 317, 355, 391, 395, 432, 438, 485, 506, 524, 594, 596, 715, 737, 738, 779, 848, 891, 912], "permittivity_that_each_adds": [0.09, 0.02, 0.03, 0.0, 0.16, 0.36, 0.7, 0.06, 0.02, 0.43, 0.32, 0.01, 0.0, 0.02, 0.07, 0.06, 0.06, 0.21, 0.05, 0.52, 0.24, 0.08, 0.0, 0.37, 0.16, 0.24, 0.04, 0.07, 0.08, 0.06], "other_optical_frequencies_cm-1": [87, 88, 110, 112, 146, 175, 178, 199, 232, 241, 252, 263, 272, 302, 323, 346, 354, 363, 394, 433, 461, 473, 496, 514, 552, 555, 748, 760, 782, 794, 876, 897, 919], "highest_polar_longitudinal_frequency_cm-1": 956}, "structure": {"cell": {"a": 7.238, "b": 8.256, "c": 9.985, "beta": 110.05}, "sites": [["Ge", "8f", 0.1966, -0.0024, 0.2058], ["V", "8f", 0.0529, 0.3268, 0.9795], ["O", "4e", 0, 0.0752, 0.25], ["O", "8f", 0.099, 0.4776, 0.1354], ["O", "8f", 0.1482, 0.1833, 0.6152], ["O", "8f", 0.245, 0.1518, 0.099]], "relaxed_in": "r²SCAN+U (U = 1 eV on V)", "starting_structure": "a calculated one from the Materials Project"}, "ground_state": {"method": "r²SCAN+U", "program": "dft", "energy_above_hull_meV_per_atom": 58, "magnetic_order": "antiferromagnetic"}, "notes_on_the_results": {"notes": ["Of the 4.54 that the ions add to the mean permittivity, 0.70 comes from the vibration at 215 cm⁻¹ (kinetic energy 74% O and 18% V), 0.52 from that at 506 cm⁻¹ (70% O and 20% V) and 0.43 from that at 265 cm⁻¹ (64% O and 30% Ge). The lowest vibration that adds 0.1 or more is at 176 cm⁻¹ (39% O, 32% Ge and 28% V), and adds 0.16. The polar vibrations' mean frequency, weighted by what each adds and taken over inverse squares, is 291 cm⁻¹. That leaves out those under 107 cm⁻¹, which together add only 0.09.", "The lowest optical vibration's kinetic energy is 74% O and 21% Ge, and the highest one's 95% O.", "The structure's symmetry forbids piezoelectricity.", "For comparison, the crystal was relaxed again and calculated wholly in PBEsol, with a U of 2.4 eV on V. Its volume there is 0.3% larger. That gives a mean electronic permittivity of 4.17 and a static one of 8.82, with the lowest vibration at 75 cm⁻¹. That relaxation, and any run in PBEsol with phonons or Berry phases, count in this record's times, but not in its values."]}, "run_times": {"this_property": ["r²SCAN+U finite-difference Γ-point phonons with their ground state (22 atoms, 48 k-points, spin-polarised): 46 min on 16 vCPUs (AMD EPYC).", "r²SCAN+U single point with Berry-phase polarisation, 35 runs (22 atoms, 108 k-points, spin-polarised): 2.2 to 4.7 min each on 16 vCPUs (AMD EPYC), summing to 1.9 h.", "HSE06 single point (22 atoms, 18 k-points, spin-polarised): 3.2 min on 16 vCPUs (AMD EPYC).", "HSE06 DFPT permittivity and Born charges with their ground state (22 atoms, 18 k-points, spin-polarised): 20 min on 32 vCPUs (AMD EPYC).", "PBEsol+U single point, 4 runs (22 atoms, spin-polarised): from 18 s (24 k-points, light settings) to 37 s (45 k-points) on 4 vCPUs (AMD EPYC), summing to 1.8 min.", "PBEsol+U single point (22 atoms, 144 k-points, spin-polarised): 29 s on 16 vCPUs (AMD EPYC).", "PBEsol+U search for the lowest filling of the orbitals, 2 runs (22 atoms, 9 k-points, spin-polarised, light settings): 14 to 40 s each on 4 vCPUs (AMD EPYC).", "PBEsol+U relaxation (22 atoms, 45 k-points, spin-polarised, 7 steps): 28 s on 16 vCPUs (AMD EPYC).", "PBEsol+U single point with band energies, 2 runs (22 atoms, 144 k-points, spin-polarised): 30 s (bands at 33 k-points) and 43 s (bands at 92 k-points) on 16 vCPUs (AMD EPYC).", "PBEsol+U DFPT Γ-point phonons, permittivity and Born charges with their ground state (22 atoms, 48 k-points, 4×4×4 k-mesh for the field's response in a reduced basis, spin-polarised): 65 min on 16 vCPUs (AMD EPYC).", "Together these used 72 vCPU-hours."]}}